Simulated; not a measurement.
{"formula": "Tl2MgSnO6", "space_group": "R3", "property": "refractive index and optical absorption", "method": {"name": "r²SCAN by independent particles, moved to HSE06's gap, without excitons, local fields, phonons or spin–orbit coupling", "program": "dft", "known_error": "In our tests on 54 crystals with direct gaps over 1.2 eV, it missed the refractive index measured below the gap by 3% on average, while Abbe numbers were about a quarter too high, and absorption near the edge was often only half the measured."}, "notes": ["If p, d or f levels of Tl form a band edge, spin–orbit coupling mixes them, which can brighten a weak or forbidden transition, though not one that parity forbids.", "The onsets share the error of HSE06's gap. In our tests on 31 oxides and halides of Zn, Cd, Ga, In, Ge, Sn or Sb, HSE06's gap was nearly always narrower than the measured one, by 0.55 eV on average.", "The remaining notes are on the crystal's structure and ground state.", "The gap of an oxide of Zn, Cd, In or tetravalent Sn in r²SCAN is often half the real one."], "caution": "Some of these results are doubtful; see the notes after them.", "structure": {"cell": {"a": 5.507, "c": 14.257}, "sites": [["Tl", "3a", 0, 0, 0], ["Tl", "3a", 0, 0, 0.5003], ["Mg", "3a", 0, 0, 0.2248], ["Sn", "3a", 0, 0, 0.7228], ["O", "9b", 0.0573, 0.3472, 0.7949], ["O", "9b", 0.0599, 0.7049, 0.2958]], "relaxed_in": "r²SCAN", "starting_structure": "a calculated one from the Alexandria database"}, "values": {"refractive_index_at_long_wavelengths": 2.2, "electronic_permittivity": 4.86, "refractive_index_at_589_nm": 2.38, "refractive_index_at_589_nm_by_polarisation": {"across c": 2.41, "along c": 2.3}, "birefringence_at_long_wavelengths": 0.125, "birefringence_at_589_nm": 0.115, "abbe_number": null, "onset_of_direct_absorption_at_1_per_μm_eV": 2.38, "onset_above_band_gap_eV": 0.49, "onset_of_direct_absorption_at_10_per_μm_eV": 2.98, "direct_absorption_at_589_nm_per_μm": 0.26, "efficiency_of_an_ideal_solar_cell_0.5_μm_thick_by_direct_absorption_percent": 13.9}, "ground_state": {"method": "r²SCAN", "program": "dft", "energy_above_hull_meV_per_atom": 15, "magnetic_order": "none"}, "notes_on_the_results": {"notes": ["Every transition is moved up by 0.85 eV, which makes the least direct gap 1.89 eV, as in HSE06. That is also its band gap.", "The transition across r²SCAN's least direct gap, at Γ, is weak: its Kane energy 2|p|²/m is 0.08 eV, as a mean over polarisations (0.12 across c and 0.00 along c). That is summed over the 2 transitions within about 0.03 eV of the lowest. The first transition at that point whose mean Kane energy is 1 eV or more lies 0.49 eV higher.", "Direct absorption that is under 1 per μm, but can still matter in a thick piece, begins at the least direct gap of 1.89 eV.", "The polarisations' onsets lie close together: their spread, from where one reaches 1 per μm to where all do, is 0.05 eV.", "Up to 9 eV, the mean ε₂, smoothed by 0.1 eV, has peaks of 4.5 at 5.0 eV and 2.8 at 7.4 eV.", "Light of 589 nm lies above the direct gap, so the index there is the real part of a complex one, which we haven't tested and which can change fast with the wavelength. The mean index rises by 0.2056 from 656 to 486 nm, for an Abbe number of 6.7, which doesn't count, since the crystal absorbs at or near those wavelengths.", "Sunlight (AM1.5G) offers 17.3 mA/cm² above the band gap of 1.89 eV, of which a film 500 nm thick on a mirror, with no reflection at its front, absorbs 9.6. With only the radiative loss of a perfect absorber with that gap, a film's efficiency would be 13.9%."]}, "run_times": {"this_property": ["HSE06 single point with band energies (10 atoms, 5×5×5 k-mesh, bands at 4 k-points): 36 s on 16 vCPUs (Intel Xeon).", "r²SCAN single point with independent-particle optics (10 atoms, 5×5×5 k-mesh, 72 bands, k·p interpolation between the k-points): 29 s on 4 vCPUs (Intel Xeon).", "r²SCAN single point with independent-particle optics (10 atoms, 5×5×5 k-mesh, 1 k-point for the optics, 14 empty bands): 17 s on 4 vCPUs (Intel Xeon).", "Together these used 13 vCPU-minutes."]}}